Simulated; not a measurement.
{"formula": "Pd3In2P", "space_group": "Cmcm", "property": "relaxed structure and formation energy", "method": {"name": "r²SCAN", "program": "dft", "known_error": "On alloys and other crystals with few anions or none in our tests, it missed measured formation enthalpies by 0.05 eV per atom and volumes by 1.5% on average. Its competing phases and elements may have used any of our builds. Put on one zero, their energies agreed within 0.13 meV per atom in nine of ten, but about one magnetic run in fifty ended in another state."}, "notes": ["The hull is built from a list of measured and predicted phases of these elements, in the same method. Most of those were relaxed by a learned potential and then loosely by DFT, which in a few left the potential's cell as it was.", "In our tests the cohesive energies of 22 transition metals missed by 0.4 eV per atom on average, and a compound carries its elements' errors in proportion.", "The states at the Fermi level are averaged over about 0.1 eV.", "A label such as Pd1 counts that element's sites, in the structure's order.", "Our list of phases has no other structure of this formula, so none was compared."], "structure": {"cell": {"a": 11.715, "b": 6.268, "c": 5.857}, "sites": [["Pd", "4a", 0, 0, 0], ["Pd", "8e", 0.3762, 0, 0], ["In", "8g", 0.189, 0.1431, 0.25], ["P", "4c", 0, 0.6991, 0.25]], "relaxed_in": "r²SCAN", "before_relaxation": {"source": "a calculated one, made by putting other elements into a structure from the Materials Project or the Crystallography Open Database and relaxing it with the learned potential PET-OMat", "space_group": "Cmc2_1", "cell": {"a": 11.823, "b": 6.457, "c": 5.794}, "sites": [["Pd", "4a", 0, 0.0304, 0], ["Pd", "8b", 0.122, 0.4793, 0.0117], ["In", "8b", 0.1884, 0.1473, 0.7416], ["P", "4a", 0, 0.296, 0.2859]]}}, "values": {"formation_energy_eV_per_atom": -0.539, "energy_above_hull_meV_per_atom": 23, "cohesive_energy_eV_per_atom": 3.95, "band_gap_eV": 0.0, "states_at_fermi_level_per_eV_per_atom": 0.37, "unenhanced_sommerfeld_coefficient_mJ_per_K2_per_mol_of_atoms": 0.88, "density_g_per_cm3": 8.96, "volume_Å3_per_atom": 17.92, "magnetic_order": "none", "dimensions_of_bonding": 3, "is_polar": false, "nearest_neighbours_Å": {"Pd–P": 2.39, "Pd–In": 2.78}, "neighbours": {"Pd1": "2 P at 2.39 Å (180° apart), 4 In at 2.80 Å and 2 Pd at 2.93 Å", "Pd2": "2 P at 2.41 Å (106° apart), 4 In (2 at 2.78 and 2 at 2.79 Å) and 3 Pd (1 at 2.90 and 2 at 2.93 Å)", "In": "6 Pd (2 at 2.78, 2 at 2.79 and 2 at 2.80 Å) and 6 In (2 at 3.43, 2 at 3.44 and 2 at 3.52 Å)", "P": "6 Pd (2 at 2.39 and 4 at 2.41 Å) [distorted PPd₆ trigonal prism]"}, "lowest_mixture_of_other_formulas": [{"formula": "Pd2In3", "space_group": "P-3m1", "share_of_atoms": 0.471, "formation_energy_eV_per_atom": -0.556, "structure_is_from": "the Materials Project"}, {"formula": "Pd5InP", "space_group": "P4/mmm", "share_of_atoms": 0.355, "formation_energy_eV_per_atom": -0.603, "structure_is_from": "the Materials Project"}, {"formula": "PdP2", "space_group": "C2/c", "share_of_atoms": 0.174, "formation_energy_eV_per_atom": -0.497, "structure_is_from": "the Materials Project"}], "energy_above_that_mixture_meV_per_atom": 23}, "notes_on_the_results": {"notes": ["DFT reaches this structure both by itself and after a learned potential has taken the relaxation's first steps. No distortion of lower symmetry was looked for, except any that an order of spins or orbitals brings, so the crystal may be unstable against one.", "The crystal's relaxation began in space group Cmc2_1 with 12 atoms in the primitive cell, and ended within 0.03 Å of the higher symmetry of space group Cmcm.", "The formation energy is relative to fcc Pd (ferromagnetic in r²SCAN, unlike the real metal; the moments lower that metal by about 10 meV per Pd atom), tetragonal In and black P (measured enthalpies usually start from red P or else from white P, which lies higher).", "The relaxed crystal is itself among the listed phases, one from Alexandria.", "No lower state came from starting with parallel spins."]}, "run_times": {"relaxation_and_ground_state": ["The learned potential PET-MAD, first guess at the structure, which DFT may not use (12 atoms): 12 s on 4 vCPUs (AMD EPYC).", "r²SCAN single point, 5 runs (12 atoms): from 18 s (144 k-points, light settings) to 33 s (144 k-points, spin-polarised, light settings) on 4 vCPUs (AMD EPYC), summing to 2.1 min.", "r²SCAN relaxation, 3 runs (12 atoms): from 21 s (448 k-points, 4 steps) to 24 s (200 k-points, 6 steps) on 16 vCPUs (AMD EPYC), summing to 68 s.", "r²SCAN relaxation (12 atoms, 72 k-points, 6 steps): 34 s on 4 vCPUs (AMD EPYC).", "r²SCAN single point with band energies (12 atoms, 240 k-points, bands at 179 k-points): 23 s on 16 vCPUs (AMD EPYC).", "Together these used 36 vCPU-minutes."]}}